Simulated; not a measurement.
{"formula": "La2Rh4IrB4", "space_group": "Fmmm", "property": "Bader charges", "method": {"name": "r²SCAN, with Bader's analysis of the density", "program": "our DFT code", "known_error": "In our tests on over 100 crystals, our DFT code's and VASP's mean charges of an element differed by 0.01 e in the median, and by about 0.3 e at most, in perchlorates, where our DFT code's match a calculation with all the electrons."}, "notes": ["Sites are numbered by element in the order of the structure's list, and are given only where an element's atoms differ by 0.05 e or more.", "A Bader charge is not an oxidation state: in a salt it's usually smaller, and in an alloy it also counts how the atoms share the space.", "Our own script averages the atoms' charges, and gives any maximum of the density on a bond between two like atoms of a non-metal or metalloid to those atoms.", "Electrons between the atoms, as in an electride, count as an atom's unless the density has a maximum there.", "The values leave out spin–orbit coupling."], "structure": {"cell": {"a": 5.524, "b": 10.036, "c": 11.33}, "sites": [["La", "8i", 0, 0, 0.3569], ["Rh", "8e", 0.25, 0.25, 0], ["Rh", "8f", 0.25, 0.25, 0.25], ["Ir", "4a", 0, 0, 0], ["B", "16m", 0, 0.1617, 0.1294]], "relaxed_in": "r²SCAN", "starting_structure": "a calculated one from the Open Quantum Materials Database"}, "values": {"mean_charges_e": {"La": 1.57, "Rh": -0.44, "Ir": -0.85, "B": -0.13}, "charges_of_unlike_sites_e": {"Rh1": -0.33, "Rh2": -0.55}, "mean_basin_volumes_Å3": {"La": 19.5, "Rh": 16.0, "Ir": 19.6, "B": 8.6}}, "ground_state": {"method": "r²SCAN", "program": "our DFT code", "energy_above_hull_meV_per_atom": 0, "magnetic_order": "none"}, "run_times": {"this_property": ["Our DFT code, r²SCAN single point with Bader charges (11 atoms, 640 k-points): 16 s on 16 vCPUs (AMD EPYC)."]}}